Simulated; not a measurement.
{"formula": "MgRhAuZn", "space_group": "F-43m", "property": "relaxed structure and formation energy", "method": {"name": "r²SCAN", "program": "dft", "known_error": "On alloys and other crystals with few anions or none in our tests, it missed measured formation enthalpies by 0.05 eV per atom and volumes by 1.5% on average. Its competing phases and elements may have used any of our builds. Put on one zero, their energies agreed within 0.13 meV per atom in nine of ten, but about one magnetic run in fifty ended in another state."}, "notes": ["A learned potential took the relaxation's first steps, and DFT finished it. No distortion of lower symmetry was looked for, except any that an order of spins or orbitals brings, so the crystal may be unstable against one.", "The values with spin–orbit coupling rest on a further run, with no atom moved. All the others leave it out.", "The hull is built from a list of measured and predicted phases of these elements, in the same method. Most of those were relaxed by a learned potential and then loosely by DFT, which in a few left the potential's cell as it was.", "In our tests the cohesive energies of 22 transition metals missed by 0.4 eV per atom on average, and a compound carries its elements' errors in proportion.", "The states at the Fermi level are averaged over about 0.1 eV.", "The formation energy is relative to hcp Mg, fcc Rh, fcc Au and hcp Zn.", "Our list of phases has no other structure of this formula, so none was compared."], "structure": {"cell": {"a": 6.204}, "sites": [["Mg", "4a", 0, 0, 0], ["Rh", "4c", 0.25, 0.25, 0.25], ["Au", "4d", 0.75, 0.75, 0.75], ["Zn", "4b", 0.5, 0.5, 0.5]], "relaxed_in": "r²SCAN", "before_relaxation": {"source": "a calculated one from the Alexandria database", "space_group": "F-43m", "cell": {"a": 6.278}, "sites": [["Mg", "4a", 0, 0, 0], ["Rh", "4c", 0.25, 0.25, 0.25], ["Au", "4d", 0.75, 0.75, 0.75], ["Zn", "4b", 0.5, 0.5, 0.5]]}}, "values": {"formation_energy_eV_per_atom": -0.456, "energy_above_hull_meV_per_atom": 68, "cohesive_energy_eV_per_atom": 3.47, "band_gap_eV": 0.0, "states_at_fermi_level_per_eV_per_atom": 0.54, "unenhanced_sommerfeld_coefficient_mJ_per_K2_per_mol_of_atoms": 1.28, "density_g_per_cm3": 10.84, "volume_Å3_per_atom": 14.92, "magnetic_order": "none", "formation_energy_with_spin_orbit_eV_per_atom": -0.464, "band_gap_with_spin_orbit_eV": 0.0, "states_at_fermi_level_with_spin_orbit_per_eV_per_atom": 0.56, "dimensions_of_bonding": 3, "is_polar": false, "nearest_neighbours_Å": {"Mg–Au": 2.69, "Mg–Rh": 2.69, "Rh–Zn": 2.69}, "neighbours": {"Mg": "4 Rh at 2.69 Å, 4 Au at 2.69 Å and 6 Zn at 3.10 Å", "Rh": "4 Zn at 2.69 Å, 4 Mg at 2.69 Å and 6 Au at 3.10 Å", "Au": "4 Mg at 2.69 Å, 4 Zn at 2.69 Å and 6 Rh at 3.10 Å", "Zn": "4 Rh at 2.69 Å, 4 Au at 2.69 Å and 6 Mg at 3.10 Å"}, "lowest_mixture_of_other_formulas": [{"formula": "Rh5AuZn6", "space_group": "Immm", "share_of_atoms": 0.5, "formation_energy_eV_per_atom": -0.444, "structure_is_from": "Alexandria"}, {"formula": "MgAu", "space_group": "Pm-3m", "share_of_atoms": 0.333, "formation_energy_eV_per_atom": -0.61, "structure_is_from": "the Materials Project"}, {"formula": "Mg2RhAu", "space_group": "P4/mmm", "share_of_atoms": 0.167, "formation_energy_eV_per_atom": -0.59, "structure_is_from": "OQMD"}], "energy_above_that_mixture_meV_per_atom": 68}, "notes_on_the_results": {"notes": ["No lower state came from starting with parallel or opposed spins. The first, coarse run had moments, which died in the relaxation."]}, "run_times": {"relaxation_and_ground_state": ["The learned potential PET-MAD, first guess at the structure, which DFT may not use (4 atoms): 10 s on 4 vCPUs (AMD EPYC).", "r²SCAN single point, 7 runs: from 7 s (4 atoms, 8×8×8 k-mesh, light settings) to 28 s (8 atoms, 256 k-points, spin-polarised, light settings) on 4 vCPUs (Intel Xeon), summing to 99 s.", "r²SCAN relaxation, 3 runs (4 atoms, 4 steps): from 13 s (9×9×9 k-mesh, spin-polarised) to 21 s (15×15×15 k-mesh) on 4 vCPUs (Intel Xeon), summing to 51 s.", "r²SCAN single point with band energies (4 atoms, 9×9×9 k-mesh, bands at 132 k-points): 15 s on 4 vCPUs (Intel Xeon).", "r²SCAN single point with density of states (4 atoms, 13×13×13 k-mesh): 17 s on 4 vCPUs (Intel Xeon).", "r²SCAN+SOC single point with density of states (4 atoms, 13×13×13 k-mesh): 12 s on 16 vCPUs (Intel Xeon).", "Together these used 16 vCPU-minutes."]}}